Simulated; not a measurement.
{"formula": "RbZn2(HPO4)(PO4)", "space_group": "P-1", "property": "doping limits", "method": {"name": "r²SCAN supercells of the charged native defects, at one k-point, corrected for their size, and set against HSE06's band edges", "program": "VASP 6.6.1, with our DFT code for the band edges and the permittivity, and pydefect 0.10.1 for the correction", "known_error": "Where two crystals' limits differed by 0.75 eV or more, the one with the lower value had reached the higher measured carrier density in 26 of 26 p-type pairs, mostly against three oxides, and 36 of 47 n-type ones, and in wide gaps the limits can be too hopeful by 0.7 eV or more."}, "notes": ["A limit is the Fermi level at which the first of these native defects costs nothing, and says nothing of whether a dopant dissolves or is shallow.", "The remaining notes are on the crystal's structure and ground state.", "The gap in r²SCAN is typically 20 to 30% too narrow, by our tests."], "values": {"host_band_gap_eV": 5.96, "p_type_limit_above_valence_band_eV": null, "n_type_limit_below_conduction_band_eV": null, "growth_for_these_limits": "the best for each doping"}, "structure": {"cell": {"a": 5.237, "b": 8.87, "c": 9.76, "alpha": 75.36, "beta": 77.3, "gamma": 73.74}, "sites": [["Rb", "2i", 0.2079, 0.2064, 0.3213], ["Zn", "2i", 0.1144, 0.1166, 0.7734], ["Zn", "2i", 0.3094, 0.3887, 0.8883], ["H", "2i", 0.44, 0.5797, 0.5963], ["P", "2i", 0.17, 0.7443, 0.9506], ["P", "2i", 0.3876, 0.7471, 0.3862], ["O", "2i", 0.0282, 0.2686, 0.9021], ["O", "2i", 0.0706, 0.9046, 0.8528], ["O", "2i", 0.0849, 0.7971, 0.3863], ["O", "2i", 0.1475, 0.6116, 0.8823], ["O", "2i", 0.4285, 0.6951, 0.5493], ["O", "2i", 0.4557, 0.7265, 0.9757], ["O", "2i", 0.4732, 0.3983, 0.6844], ["O", "2i", 0.4834, 0.1119, 0.6801]], "relaxed_in": "r²SCAN", "starting_structure": "a measured one from the Crystallography Open Database"}, "ground_state": {"method": "r²SCAN", "program": "our DFT code", "energy_above_hull_meV_per_atom": 0, "magnetic_order": "none"}, "notes_on_the_results": {"notes": ["The limits are from vacancies of Rb, Zn, H, P and O; the vacancies of whole HPO₄ and PO₄ ions; interstitial Rb, Zn, H, P and O; the antisites O on Rb, O on Zn, O on H, O on P, Rb on O, Zn on O, Zn on Rb, H on O, P on O, P on Zn, P on H, Zn on P, H on Zn and H on P. Of the sites of O, only three were calculated. Net charges are in brackets, with any spin. With its electrons paired, each is taken at its usual charges, or, if it has none, at growing charges of both signs, up to one that is too great for it, and beyond 4 only as far as its ions' full charges lead. Unpaired electrons are tried where one of those states has a level for them. A listed state needn't be the defect's stable one anywhere in the gap, and at a high charge may include carriers that the host traps beside it. No molecular ion was calculated as an interstitial. The supercell has 84 atoms, and its images lie 11.4 Å apart. There, at one mean-value k-point, away from Γ, VASP relaxed 213 defect structures with PBEsol, and then, with r²SCAN, each defect's best at each charge that it held. A relaxation stops, often at its first step in the second functional, once it is predicted to gain under 4 meV more in the first or 8 meV in the second, and that gain is counted. One that runs out of steps may have up to 50 meV left. The size correction (after Kumagai and Oba) uses a static permittivity of 5.0 to 5.9 by axis.", "Aligned by the mean electrostatic potential, HSE06's valence-band top lies 0.91 eV below r²SCAN's, and its conduction-band bottom 0.40 eV above r²SCAN's, whose gap is 4.65 eV with the supercell's settings. HSE06 can make a gap this wide too narrow, and both limits too hopeful. In our tests the limits were up to 0.7 eV too hopeful in main-group oxides and nitrides, and the gaps fell shortest in salts, while those of titanates and a tantalate were about right. The chemical potentials are bounded by the crystal's competing phases, calculated in our DFT code with r²SCAN at 0 K, and by H₂ and O₂ at 1000 K and 1 bar, with free energies from CODATA and the NIST-JANAF tables. Any lower form of its own formula is ignored.", "p-type limit: not settled, since the whole cell rearranged around one form of the O vacancy (2+), which might pin first. The structures that did settle put it at 1.21 eV or more, counted from the valence-band top into the gap. With the Fermi level at that value, interstitial H (+) and interstitial Rb (+) cost nothing. This is with chemical potentials, counted from the elements at 0 K, of −3.54 eV for Rb, −2.62 eV for Zn, −1.13 eV for H, −5.64 eV for P and −1.10 eV for O, in equilibrium with O₂ gas at 1000 K and 1 bar, solid RbZn₄(PO₄)₃ (structure by analogy) and solid Rb₂Zn₃(P₂O₇)₂ from the Materials Project. The limit depends on how stable solid RbZn₄(PO₄)₃ really is, for which only a predicted structure was used.", "In that growth, with the Fermi level at the valence-band top, the formation energies, in the order in which the donors would pin it, are −1.21 eV for interstitial H (+), −1.21 eV for interstitial Rb (+), −1.49 eV for interstitial Zn (2+), −1.46 eV for the O vacancy (2+), −2.15 eV for P on Zn (3+), −1.25 eV for the HPO₄ vacancy (2+), −0.58 eV for Zn on Rb (+), −1.44 eV for Rb on O (3+), −0.90 eV for the PO₄ vacancy (3+), 0.64 eV for Zn on O (3+, spin 1/2), 0.57 eV for Rb on O (2+, spin 1/2), 0.99 eV for P on Zn (2+, spin 1/2), 1.00 eV for Zn on O (2+), 1.55 eV for interstitial P (3+), 1.32 eV for P on H (2+), 1.97 eV for the PO₄ vacancy (2+, spin 1/2), 0.99 eV for H on O (+), 4.22 eV for P on O (3+), 1.56 eV for Rb on O (+), 4.25 eV for interstitial P (2+, spin 1/2), 2.21 eV for interstitial Zn (+, spin 1/2), 2.32 eV for the O vacancy (+, spin 1/2), 2.53 eV for the HPO₄ vacancy (+, spin 1/2), 2.60 eV for O on H (+), 5.28 eV for O on Zn (2+), 5.37 eV for O on P (2+, spin 3/2), 6.17 eV for P on O (2+, spin 1/2), 3.99 eV for P on H (+, spin 1/2), 4.44 eV for O on Rb (+), 4.58 eV for Zn on O (+, spin 1/2), 5.63 eV for O on Zn (+, spin 1/2), 6.65 eV for O on P (+) and 7.56 eV for P on O (+). For a lower form of Rb on O (+), a lower form of Rb on O (3+), a lower form of Zn on O (2+), Zn on O (4+) and P on O (5+) there is only a rough estimate from PBEsol, by which each would pin the Fermi level later. Interstitial H (+) has 1 O at 0.99 Å.", "n-type limit: not settled, since a calculation gave no energy for the P vacancy (5−) and H on P (4−), which might pin first. The structures that did settle put it at 1.99 eV or more, counted from the conduction-band bottom into the gap. With the Fermi level at that value, the H vacancy (−) costs nothing. This is with chemical potentials, counted from the elements at 0 K, of −3.10 eV for Rb, −1.77 eV for Zn, −0.71 eV for H, −3.53 eV for P and −1.95 eV for O, in equilibrium with H₂ gas at 1000 K and 1 bar, solid RbZn₄(PO₄)₃ (structure by analogy), solid Rb₂Zn₃(P₂O₇)₂ from the Materials Project and solid RbZnPO₄ from the Materials Project.", "In that growth, with the Fermi level at the conduction-band bottom, the formation energies, in the order in which the acceptors would pin it, are −1.99 eV for the H vacancy (−), −1.96 eV for the Rb vacancy (−), −1.69 eV for H on Zn (−), −2.96 eV for the Zn vacancy (2−), −1.56 eV for interstitial O (2−), 0.02 eV for Zn on P (3−), 0.01 eV for interstitial H (−), 0.69 eV for O on Zn (2−), 1.42 eV for Zn on P (2−, spin 1/2), 0.87 eV for the Zn vacancy (−, spin 1/2), 1.03 eV for interstitial O (−, spin 1/2), 4.49 eV for O on P (3−), 4.50 eV for Zn on O (3−, spin 1/2), 1.73 eV for O on Rb (−), 3.64 eV for Zn on O (2−), 2.10 eV for O on H (−), 5.83 eV for O on P (2−, spin 1/2), 3.46 eV for O on Zn (−, spin 1/2), 4.30 eV for P on O (−), 4.86 eV for Rb on O (−), 5.26 eV for Zn on O (−, spin 1/2) and 8.37 eV for O on P (−). Where a defect costs more at a greater charge, by these energies it never takes that charge with the Fermi level in the gap. For O on Rb (3−), O on Zn (4−), a lower form of O on P (3−), O on P (5−), O on P (7−), a lower form of Rb on O (−), Rb on O (3−) and Zn on O (4−) there is only a rough estimate from PBEsol, by which each would pin the Fermi level later. Around the H vacancy (−), its nearest O (at first 1.00 Å away) moves about 0.4 Å outwards.", "The HPO₄ vacancy (3+), interstitial P (5+), interstitial P (4+), O on Rb (3+), O on Rb (2+), O on Zn (4+), O on Zn (3+), O on H (3+), O on H (2+), O on P (3+), P on O (7+), P on O (6+), P on H (4+) and P on H (3+) are left out, since each doesn't hold that charge here, and takes electrons from the valence band or from distant atoms. O on H (3−), O on H (2−), P on O (3−) and P on O (2−) are left out, since each doesn't hold that charge here, and gives electrons to the conduction band or to distant atoms. Whether a defect holds a charge was tested only in PBEsol or r²SCAN, so a state that is left out might be held with the Fermi level between r²SCAN's band edge and HSE06's. One of the runs for each of P on O (5+), P on O (7+) and O on Rb (3−) gave no usable energy, so a cheaper form may have been missed."]}, "run_times": {"this_property": ["Our DFT code, r²SCAN single point (28 atoms, 24 k-points): 17 s on 4 vCPUs (AMD EPYC).", "Our DFT code, HSE06 single point with band energies (28 atoms, 18 k-points, bands at 1 k-point): 3.2 min on 16 vCPUs (AMD EPYC).", "Our DFT code, r²SCAN single point with band energies (28 atoms, 56 k-points, bands at 4 k-points): 9 s on 16 vCPUs (AMD EPYC).", "Our DFT code, r²SCAN DFPT Γ-point phonons, permittivity and Born charges with their ground state (28 atoms, 24 k-points, further k-points of its own for the field's response): 86 s on 16 vCPUs (AMD EPYC).", "pydefect, finite-size charge corrections, 265 runs: 1 to 4 s each on 4 vCPUs, summing to 11 min.", "Our DFT code, r²SCAN DFPT permittivity and Born charges with their ground state (28 atoms, 24 k-points, further k-points of its own for the field's response): 36 s on 16 vCPUs (Intel Xeon).", "Our DFT code, RPA@r²SCAN dielectric matrix at one q-point with its ground state (28 atoms, 2 k-points, 1,734 empty bands, 150 eV screening cutoff): 86 s on 16 vCPUs (Intel Xeon).", "Our DFT code, DD-RSH-CAM single point (28 atoms, 18 k-points): 2.4 min on 16 vCPUs (AMD EPYC).", "Our DFT code, DD-RSH-CAM's screened stand-in single point with band energies (28 atoms, 18 k-points, bands at 1 k-point): 2.8 min on 16 vCPUs (AMD EPYC).", "Its runs, timed or not, include those on the perfect crystal, and any on an element, but not those behind its hull of competing phases."]}}